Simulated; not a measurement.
{"formula": "K2Cd(O2)(SeO4)2", "space_group": "P-1", "property": "magnetic ordering temperature, exchange couplings and magnons", "method": {"name": "r²SCAN linear response, with a classical Monte Carlo", "program": "The DFT code and UppASD 6.0.2", "known_error": "Our tests had too few crystals with such spins to give its error."}, "notes": ["These values belong to the calculated collinear order, which may well not be the real one, and another order would have others.", "The spins are turned slightly, with all the electrons free to relax, and the energy is mapped on E = −Σ J e·e over pairs of unit vectors, so a positive J favours parallel spins.", "The response is on a k-mesh of 90 points, with 162 empty bands and a smearing of 0.05 eV.", "The Curie–Weiss temperature is much rougher than an ordering temperature, and can have the wrong sign where couplings compete.", "With the same couplings, quantum spins S would have mean-field and Curie–Weiss temperatures (S + 1)/S times as large as these classical ones.", "An element's sites are numbered as they come in the structure.", "The remaining notes are on the crystal's structure and ground state.", "Where the moments lie on non-metals, the gap in r²SCAN can be far narrower than a hybrid functional's.", "r²SCAN can choose the wrong magnetic order, or give one to a crystal that really has none."], "caution": "Some of these results are doubtful; see the notes after them.", "structure": {"cell": {"a": 5.25, "b": 6.93, "c": 7.323, "alpha": 75.01, "beta": 81.75, "gamma": 70.33}, "sites": [["K", "2i", 0.3382, 0.3268, 0.3258], ["Cd", "1a", 0, 0, 0], ["Se", "2i", 0.343, 0.2806, 0.8172], ["O", "2i", 0.0922, 0.9876, 0.4404], ["O", "2i", 0.1554, 0.262, 0.02], ["O", "2i", 0.2257, 0.5025, 0.6644], ["O", "2i", 0.336, 0.0812, 0.7345], ["O", "2i", 0.3489, 0.7336, 0.1396]], "relaxed_in": "r²SCAN", "starting_structure": "a calculated one from the Alexandria database"}, "values": {"curie_temperature_K": null}, "ground_state": {"method": "r²SCAN", "program": "dft", "energy_above_hull_meV_per_atom": 17, "magnetic_order": "ferromagnetic", "kind_of_order_is_decided_in_this_method": false}, "notes_on_the_results": {"notes": ["None of the figures below is given as a value, since its spins lie on molecules or small clusters, whose atoms turn together, and the model takes each atom for a spin of its own.", "In this calculation it is an insulator. Its spins are O1 1.00 μB, with what they induce around them.", "The chief couplings in meV, each with the first atom's number of such neighbours: O1–O1 +984.1 (1 at 1.20 Å), −0.01 (2 at 5.25 Å).", "All of one atom's couplings add up to: O1 +984 meV. The model fades them out between 7 and 14 Å, and each sum is of the faded ones, though the chief couplings are given whole.", "This order isn't quite stable in the model, but cooling it in UppASD finds nothing that is lower by a thousandth of its energy.", "In a classical Monte Carlo (UppASD) it is disordered even at a twenty-fifth of the 3810 K of mean field, so no ordering temperature or magnons are given. Its couplings of over a twentieth of the strongest join the spins only into small groups. The Curie–Weiss temperature is +3810 K for these classical spins.", "The remaining notes are on the crystal's structure and ground state.", "The magnetic order is undecided, since the lowest states are too close to rank with confidence.", "The gap depends on the order: in r²SCAN and on the same k-points, another state, with opposed spins and no net moment, has a gap that is 0.06 eV wider."]}, "run_times": {"this_property": ["r²SCAN single point (15 atoms, 60 k-points, spin-polarised, light settings): 12 s on 16 vCPUs (Intel Xeon).", "r²SCAN single point with exchange couplings (15 atoms, 90 k-points, spin-polarised): 4.7 min on 16 vCPUs (Intel Xeon).", "UppASD, classical Heisenberg Monte Carlo temperature scan with the model's ground state and spin waves (2 spins and 96 couplings per cell, supercells of some thousands of spins): 9 s on 16 vCPUs (AMD EPYC).", "Together these used 80 vCPU-minutes."]}}